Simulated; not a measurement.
{"formula": "Y3Au3Sb4", "space_group": "I-43d", "property": "point defect", "of": {"defect": "Zr on Y's site"}, "method": {"name": "DD-RSH-CAM supercell at one k-point, with the atoms held where r²SCAN left them after a search in PBEsol, and corrected for its size", "program": "VASP 6.6.1, with our DFT code for the band gap and the permittivities, and pydefect 0.10.1 for the correction", "known_error": "Seventeen donors' levels were 0.19 eV from measured ones on average, but the six deeper than 0.1 eV were 0.4 off and the worst 1.7."}, "notes": ["Only the nearest neighbours are listed, so longer bonds may be left out.", "A shallow level's depth isn't the hybrid's own, since the model takes its mass and permittivity from the study in r²SCAN."], "caution": "Some of these results are doubtful; see the notes after them.", "values": {"host_band_gap_eV": 0.77, "stable_charges": [1, 0], "further_charges_may_be_stable": true, "transition_levels": [{"charges": "+1/0", "above_valence_band_eV": 0.77, "below_conduction_band_eV": 0.0, "kind": "shallow donor"}]}, "structure": {"cell": {"a": 9.908}, "sites": [["Y", "12a", 0.375, 0, 0.25], ["Au", "12b", 0.875, 0, 0.25], ["Sb", "16c", 0.0867, 0.0867, 0.0867]], "relaxed_in": "r²SCAN", "starting_structure": "a measured one from the Crystallography Open Database"}, "ground_state": {"method": "r²SCAN", "program": "our DFT code", "energy_above_hull_meV_per_atom": 0, "magnetic_order": "none"}, "notes_on_the_results": {"notes": ["Charges from +1 to −3 were calculated, in a supercell of 60 atoms whose images lie 9.9 Å apart. There, at one mean-value k-point, away from Γ, VASP relaxed 20 defect structures with PBEsol, and then, with r²SCAN, the best at each charge that the defect held. A relaxation stops, often at its first step in the second functional, once it is predicted to gain under 4 meV more in the first or 8 meV in the second, and that gain is counted. One that runs out of steps may have up to 50 meV left. The size correction (after Kumagai and Oba) uses a static permittivity of 31.", "VASP then ran DD-RSH-CAM on two of the defect's structures and on the perfect cell, with the atoms held. Those are the states that were stable in r²SCAN or might become so, with any other spin that lay lowest in PBEsol but that neither of the two could hold, and the hybrid hasn't tested any other charge. The valence-band top is the perfect cell's highest level, moved by r²SCAN's step from its k-point to the true top, and the gap of 0.8 eV is DD-RSH-CAM's by our DFT code. These values leave out spin–orbit coupling, which narrows the ground state's gap by 0.07 eV. DD-RSH-CAM's share of exact exchange falls from 100% at short range to 4% at long range, which is the inverse of the crystal's electronic permittivity, and is half way between at 0.4 Å. Where a band edge is made of d levels whose shell isn't full, DD-RSH-CAM's gap can be far too wide: by 1 to 3 eV in the monoxides from MnO to NiO (Liu et al., 2020, J. Phys.: Condens. Matter 32, 015502). In our tests it is 0.7 eV too wide in TiO₂, whose shell is empty, and in LiCoO₂, whose cobalt has no moment, it is 6.5 eV where HSE06 gives 4.2.", "As the Fermi level rises through the gap, the defect's charge goes from +1 to 0. (+1/0) is shallow: no deeper state of its electron was found, and a hydrogen-like model with a calculated band mass of 0.33 free-electron masses binds it by under 0.01 eV. No negative state was found to be stable in the gap.", "Counting from the valence-band top, the study from r²SCAN's energies, in HSE06's gap of 1.0 eV, has (+1/0) shallow, under 0.01 eV from the conduction-band bottom by a hydrogen-like model.", "At a charge of +1, it has 4 Au at 2.93 to 2.97 Å and 8 Sb at 3.27 to 3.48 Å, where Y had 4 Au at 3.03 Å and 8 Sb at 3.39 to 3.47 Å.", "Where Zr has a partly filled d or f shell, its levels are less sure, since its structures and spins come from semilocal functionals, and a hybrid too can misplace such a shell. At a charge of −1 the extra electrons spread widely from each of the search's usual starting structures that settled in PBEsol, whose conduction band lies too low. So four distorted starting structures were relaxed again at a k-point where that band lies 0.22 eV higher. None gave a settled structure with those electrons localised in the gap. A DX centre isn't ruled out.", "The remaining notes are on the crystal's structure and ground state.", "Without spin–orbit coupling, a narrow gap in r²SCAN of a compound of Sb, Te, Hg or Tl can be too wide as well as too narrow."]}, "run_times": {"this_property": ["Our DFT code, r²SCAN DFPT permittivity and Born charges with their ground state (20 atoms, 4×4×4 k-mesh, further k-points of its own for the field's response): 1.9 min on 16 vCPUs (AMD EPYC).", "Our DFT code, RPA@r²SCAN dielectric matrix at one q-point with its ground state (20 atoms, 1 k-point, 2,029 empty bands, 150 eV screening cutoff): 80 s on 16 vCPUs (AMD EPYC).", "Our DFT code, DD-RSH-CAM single point (20 atoms, 32 k-points): 2.9 min on 16 vCPUs (AMD EPYC).", "Our DFT code, DD-RSH-CAM's screened stand-in single point with band energies (20 atoms, 32 k-points, bands at 1 k-point): 3.6 min on 16 vCPUs (AMD EPYC).", "Our DFT code, r²SCAN single point (20 atoms, 3×3×3 k-mesh): 10 s on 4 vCPUs (AMD EPYC).", "Our DFT code, HSE06 single point with band energies (20 atoms, 32 k-points, bands at 1 k-point): 2.7 min on 16 vCPUs (AMD EPYC).", "Our DFT code, r²SCAN single point with band energies (20 atoms, 32 k-points, bands at 4 k-points): 15 s on 4 vCPUs (AMD EPYC).", "Our DFT code, r²SCAN DFPT Γ-point phonons, permittivity and Born charges with their ground state (20 atoms, 4×4×4 k-mesh, further k-points of its own for the field's response): 4.9 min on 16 vCPUs (AMD EPYC).", "pydefect, finite-size charge corrections, 22 runs: 2 to 4 s each on 4 vCPUs, summing to 63 s.", "Its runs, timed or not, include those on the perfect crystal, and the semilocal search for the defect's structures."]}}